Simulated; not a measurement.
{"material": "amorphous SiO₂/largely crystalline HfO₂ with an oxide layer of Al, at 3.6×10¹⁴ cations/cm²", "family": "thinner and thicker dipole layers between amorphous silica and largely crystalline hafnia", "design": {"dopant": "Al", "codopant": null, "share": 50, "cations": 4}, "added_cations_1e14_per_cm2": {"Al": 3.63}, "method": "Learned potentials made this structure. NEP89 quenched the two films, and PET-MAD relaxed them, and then, with every mass set to 25 u, melted the middle of the stack at 5000 K, held it at 3200 K for 4.5 ps, cooled it to 1400 K in 9 ps and then to 100 K, and relaxed it. r²SCAN at 500 eV (PAW, Γ point, dipole correction) then relaxed it for up to 12 steps, towards 0.12 eV/Å. Atoms tagged 0 stayed where the potentials put them, and those tagged 2 moved as one body. The undoped stacks' and crystalline oxides' values were calculated beforehand in the DFT code, with the same PAW files. A threshold shift is the vacuum step of a blank, which is the same stack with a layer of HfO₂, less this stack's. The blank's layer has as many cations as this one. What HSE06 adds to the blank is taken from a blank with eight. No cell was tested for whether bonds still join the silica to the hafnia.", "check_against_measurements": "At this dose the method failed its check. With La, Al and Y, mean shifts from the blank were 0.165 V off, where predicting no shift gives 0.166, though the three came out in the measured order. From the stack with no layer, which wasn't the check's zero, they were 0.05 V off. The measured values were interpolated or scaled from other doses, and the other elements and quantities are unchecked at this one. Measured with Al alone, in other stacks: +40 mV for each 10¹⁴/cm² (Suarez-Segovia et al., IEEE Electron Device Letters), and +0.12 V for 0.56 nm of its oxide (Zheng et al., IEEE Transactions on Electron Devices, 2022).", "limits": "There is no silicon channel, gate metal or fixed charge, and the layer was put at the interface by hand. The potentials have no explicit long-range electrostatics. PET-MAD's energies favour large dipoles more than r²SCAN's do, so it probably exaggerates differences between layers. The slab's free faces can set its gap. The melt's height is fixed by an assumed volume for each oxide, which the added thickness mostly repeats.", "note": "This is one small glass. Its step scatters from glass to glass by 0.6 to 1.2 V, depending on the layer, so only the mean of many is a prediction. A state's shares are as the DFT code divides it among the atoms, and another division would give other shares.", "zero_of_the_shifts": "The blank only adds HfO₂ to HfO₂, which should shift nothing, yet its vacuum step lies 0.21 ± 0.05 V from that of the stack with no layer, for an unknown cause. So the zero of these shifts is unsure by about that much, and those from the blank were mostly more negative than the measured ones.", "threshold_shift_of_all_cells_V": {"mean": 0.254, "standard_error": 0.081, "cells": 128, "mean_from_the_stack_with_no_layer": 0.468}, "r2SCAN": {"vacuum_step_hafnia_less_silica_eV": -1.812, "slab_gap_eV": 4.039, "highest_filled_state_shares": {"O": 0.95, "Si": 0.0, "Hf": 0.04, "Al": 0.01}, "lowest_empty_state_shares": {"O": 0.41, "Si": 0.0, "Hf": 0.58, "Al": 0.01}, "threshold_shift_V": 0.11, "largest_force_left_eV_per_angstrom": 0.124, "dopants": {"Al": {"effective_coordination_number": 4.52, "oxygen_bond_angstrom": 1.841, "share_of_its_oxygens_on_Si": 0.06, "share_of_its_oxygens_on_Hf": 1.0}}, "Si_O_Si_bridges": 45, "oxygens_on_one_Si": 6, "O_O_bonds": 0}, "structure_from_the_learned_potentials": {"cell_angstrom": [10.5, 10.5, 27.0], "elements": "O Si Si O O Si Si O O Si O O Si O O O O O Si O O O O O O O O O Si O O Si O O O Si Si O O O Si O O O Si O O Si O O Si Si Si O Si O O O O Si O O Si Si Si O Si Si O O O O O O Hf O Hf Hf O O O O Hf Hf O Hf O O O O O O Hf Hf O O Hf Hf O O Hf O O Hf Hf O O O O Hf Hf O O Hf O O Hf O O O O O Hf O O Hf O Hf O Hf O O O O Hf O O O Hf O O O O Hf Al O O O O Al Al O O Al", "tags": "0111010000010110100011110101010100000000111101111010001110010101110110011122112221212211122212112211221222211112112111221212121112222212112211211111111111", "positions_angstrom": [[0.079, 10.281, 7.446], [7.588, 4.379, 11.174], [7.675, 7.086, 12.68], [1.241, 3.726, 9.654], [1.404, 2.57, 7.242], [6.634, 3.084, 8.906], [5.028, 10.358, 6.81], [2.867, 2.865, 5.132], [10.083, 4.404, 7.465], [9.795, 4.608, 5.854], [2.537, 8.238, 8.214], [7.326, 1.827, 9.639], [1.362, 2.436, 5.62], [8.311, 0.415, 11.563], [1.825, 1.324, 10.285], [9.0, 10.304, 5.286], [8.26, 8.287, 11.768], [5.268, 10.115, 8.389], [1.043, 3.939, 8.042], [8.203, 4.44, 5.503], [8.585, 9.401, 9.368], [3.611, 6.557, 11.899], [1.186, 2.983, 12.326], [0.888, 9.306, 9.756], [4.459, 1.349, 6.506], [1.474, 10.007, 12.19], [0.972, 0.906, 5.23], [4.52, 7.816, 9.81], [0.024, 10.211, 5.808], [4.036, 8.876, 13.236], [4.045, 9.175, 6.277], [5.059, 2.882, 11.272], [6.815, 3.069, 7.286], [0.403, 8.743, 5.287], [2.076, 5.134, 7.647], [9.358, 0.05, 8.498], [3.682, 5.298, 7.869], [0.218, 3.483, 5.093], [10.279, 6.094, 5.404], [7.656, 1.917, 5.167], [3.417, 6.714, 10.311], [9.409, 5.473, 16.341], [6.08, 4.089, 11.736], [3.421, 3.18, 11.491], [0.621, 7.326, 6.027], [3.894, 5.404, 9.467], [3.509, 10.021, 10.43], [4.867, 9.402, 9.814], [6.215, 9.558, 10.687], [2.228, 7.192, 5.816], [8.6, 1.706, 10.619], [4.264, 2.882, 5.978], [7.805, 0.562, 6.032], [8.265, 0.832, 7.577], [1.913, 10.258, 10.665], [5.157, 2.862, 9.62], [7.355, 4.426, 9.536], [6.435, 10.212, 6.028], [4.238, 3.925, 7.235], [4.496, 7.362, 13.016], [4.31, 6.599, 7.115], [1.776, 6.884, 10.054], [3.308, 7.849, 6.825], [1.839, 2.816, 10.87], [1.159, 7.916, 8.921], [9.784, 1.224, 9.594], [7.058, 3.302, 5.715], [7.827, 9.527, 10.843], [4.284, 6.508, 14.403], [5.545, 3.432, 5.098], [0.199, 7.421, 7.612], [1.387, 10.033, 15.721], [1.631, 5.176, 17.338], [6.623, 5.42, 15.923], [4.142, 3.77, 20.381], [0.26, 3.773, 21.855], [8.409, 7.248, 16.18], [2.257, 9.513, 13.905], [5.557, 5.525, 19.898], [3.028, 5.52, 20.093], [2.702, 0.269, 21.904], [6.793, 7.534, 17.333], [6.806, 2.019, 21.481], [0.461, 9.093, 17.553], [8.279, 5.52, 20.093], [6.806, 9.019, 21.481], [6.903, 3.641, 17.776], [4.347, 0.384, 18.289], [2.106, 4.489, 14.859], [7.951, 7.268, 21.905], [5.511, 3.773, 21.853], [5.555, 2.023, 19.896], [2.373, 6.418, 15.615], [1.557, 9.018, 21.483], [9.202, 1.929, 16.408], [9.825, 3.788, 18.221], [1.556, 5.519, 21.484], [4.143, 7.27, 20.382], [7.237, 0.467, 15.032], [8.119, 5.7, 11.919], [1.556, 2.019, 21.481], [0.261, 0.273, 21.854], [4.285, 3.714, 18.286], [9.394, 3.77, 20.381], [9.393, 7.272, 20.381], [0.26, 7.274, 21.857], [0.306, 2.024, 19.898], [7.317, 3.204, 14.698], [9.562, 0.268, 18.228], [8.263, 3.787, 16.317], [5.599, 5.619, 17.767], [3.029, 9.019, 20.093], [2.064, 2.462, 16.927], [2.7, 3.045, 13.688], [7.952, 0.269, 21.904], [2.889, 1.165, 14.399], [6.015, 1.798, 14.294], [4.098, 5.197, 16.407], [2.701, 7.267, 21.906], [3.028, 2.022, 20.092], [8.179, 7.182, 14.212], [8.278, 9.021, 20.093], [3.003, 0.559, 16.523], [2.702, 3.769, 21.907], [9.187, 9.125, 16.307], [9.392, 0.271, 20.38], [4.166, 9.388, 16.22], [5.784, 1.899, 17.854], [4.869, 1.807, 16.1], [4.142, 0.271, 20.38], [5.51, 0.274, 21.854], [0.308, 5.524, 19.899], [8.279, 2.021, 20.091], [5.51, 7.273, 21.857], [5.398, 9.053, 17.703], [0.307, 9.023, 19.897], [1.718, 7.635, 14.248], [4.469, 7.242, 18.268], [6.807, 5.519, 21.483], [5.557, 9.023, 19.898], [9.723, 7.19, 18.161], [6.872, 0.188, 17.616], [7.952, 3.769, 21.906], [0.263, 1.885, 17.826], [5.176, 5.05, 14.92], [4.645, 3.62, 14.09], [1.669, 7.68, 17.007], [5.442, 1.688, 12.304], [8.656, 3.13, 11.41], [2.897, 3.995, 17.129], [8.314, 0.255, 16.46], [6.057, 7.16, 12.668], [1.612, 0.244, 18.057], [0.024, 5.518, 17.96]]}, "structure_after_r2SCAN": {"cell_angstrom": [10.5, 10.5, 27.0], "elements": "O Si Si O O Si Si O O Si O O Si O O O O O Si O O O O O O O O O Si O O Si O O O Si Si O O O Si O O O Si O O Si O O Si Si Si O Si O O O O Si O O Si Si Si O Si Si O O O O O O Hf O Hf Hf O O O O Hf Hf O Hf O O O O O O Hf Hf O O Hf Hf O O Hf O O Hf Hf O O O O Hf Hf O O Hf O O Hf O O O O O Hf O O Hf O Hf O Hf O O O O Hf O O O Hf O O O O Hf Al O O O O Al Al O O Al", "tags": "0111010000010110100011110101010100000000111101111010001110010101110110011122112221212211122212112211221222211112112111221212121112222212112211211111111111", "positions_angstrom": [[0.079, 10.281, 7.446], [7.49, 4.295, 11.149], [7.591, 7.024, 12.548], [1.173, 3.724, 9.642], [1.404, 2.57, 7.242], [6.572, 3.035, 8.885], [5.028, 10.358, 6.81], [2.867, 2.865, 5.132], [10.083, 4.404, 7.465], [9.795, 4.608, 5.854], [2.537, 8.238, 8.214], [7.25, 1.777, 9.637], [1.362, 2.436, 5.62], [8.274, 0.35, 11.546], [1.75, 1.286, 10.257], [9.0, 10.304, 5.286], [8.234, 8.203, 11.656], [5.268, 10.115, 8.389], [1.043, 3.939, 8.042], [8.203, 4.44, 5.503], [8.562, 9.39, 9.327], [3.543, 6.45, 11.875], [1.041, 2.941, 12.257], [0.839, 9.291, 9.699], [4.459, 1.349, 6.506], [1.413, 9.884, 12.111], [0.972, 0.906, 5.23], [4.483, 7.798, 9.83], [0.024, 10.211, 5.808], [3.944, 8.787, 13.136], [4.045, 9.175, 6.277], [4.931, 2.822, 11.191], [6.815, 3.069, 7.286], [0.403, 8.743, 5.287], [2.076, 5.134, 7.647], [9.358, 0.05, 8.498], [3.682, 5.298, 7.869], [0.218, 3.483, 5.093], [10.279, 6.094, 5.404], [7.656, 1.917, 5.167], [3.384, 6.682, 10.298], [9.185, 5.266, 16.1], [5.984, 3.983, 11.706], [3.302, 3.142, 11.425], [0.621, 7.326, 6.027], [3.89, 5.383, 9.461], [3.465, 10.015, 10.373], [4.837, 9.386, 9.8], [6.186, 9.526, 10.67], [2.228, 7.192, 5.816], [8.527, 1.655, 10.615], [4.264, 2.882, 5.978], [7.805, 0.562, 6.032], [8.265, 0.832, 7.577], [1.87, 10.22, 10.612], [5.074, 2.819, 9.55], [7.276, 4.373, 9.523], [6.435, 10.212, 6.028], [4.238, 3.925, 7.235], [4.44, 7.281, 12.956], [4.31, 6.599, 7.115], [1.75, 6.869, 10.034], [3.308, 7.849, 6.825], [1.745, 2.78, 10.823], [1.15, 7.9, 8.901], [9.737, 1.224, 9.604], [7.058, 3.302, 5.715], [7.794, 9.48, 10.79], [4.264, 6.433, 14.348], [5.545, 3.432, 5.098], [0.199, 7.421, 7.612], [1.048, 9.861, 15.541], [1.388, 5.063, 17.198], [6.51, 5.316, 15.73], [3.7, 3.56, 20.131], [-0.182, 3.563, 21.606], [8.106, 7.014, 16.021], [2.132, 9.325, 13.824], [5.115, 5.315, 19.648], [2.585, 5.31, 19.843], [2.259, 0.059, 21.654], [6.442, 7.372, 17.185], [6.363, 1.809, 21.232], [0.068, 8.938, 17.359], [7.837, 5.31, 19.844], [6.364, 8.809, 21.232], [6.543, 3.489, 17.548], [3.938, 0.173, 18.046], [2.066, 4.294, 14.917], [7.509, 7.058, 21.656], [5.068, 3.563, 21.604], [5.112, 1.813, 19.646], [2.326, 6.413, 15.699], [1.114, 8.808, 21.233], [8.834, 1.728, 16.193], [9.453, 3.607, 17.974], [1.114, 5.309, 21.234], [3.701, 7.06, 20.133], [6.905, 0.232, 14.852], [8.037, 5.619, 11.854], [1.114, 1.809, 21.232], [-0.182, 0.063, 21.605], [3.817, 3.35, 18.032], [8.951, 3.56, 20.132], [8.95, 7.062, 20.132], [-0.183, 7.064, 21.608], [-0.137, 1.814, 19.648], [6.989, 3.0, 14.554], [9.131, 0.083, 17.996], [7.984, 3.614, 16.121], [5.398, 5.547, 17.579], [2.586, 8.809, 19.844], [1.624, 2.278, 16.676], [2.518, 2.901, 13.617], [7.509, 0.059, 21.654], [2.644, 0.987, 14.24], [5.722, 1.576, 14.121], [3.992, 4.995, 16.27], [2.259, 7.057, 21.656], [2.586, 1.812, 19.843], [8.075, 7.091, 14.072], [7.836, 8.811, 19.844], [2.604, 0.41, 16.37], [2.26, 3.559, 21.657], [8.817, 8.925, 16.141], [8.95, 0.061, 20.13], [3.73, 9.165, 15.962], [5.376, 1.795, 17.632], [4.512, 1.609, 15.88], [3.699, 0.061, 20.131], [5.067, 0.064, 21.604], [-0.135, 5.314, 19.649], [7.836, 1.811, 19.842], [5.067, 7.063, 21.607], [5.009, 8.908, 17.455], [-0.136, 8.813, 19.648], [1.656, 7.432, 14.214], [4.066, 7.056, 17.98], [6.364, 5.309, 21.233], [5.114, 8.813, 19.649], [9.347, 6.966, 17.923], [6.452, 0.013, 17.402], [7.51, 3.559, 21.656], [-0.129, 1.699, 17.592], [5.035, 4.884, 14.755], [4.454, 3.474, 13.922], [1.387, 7.585, 16.972], [5.254, 1.544, 12.129], [8.566, 3.068, 11.416], [2.547, 3.801, 16.76], [7.948, 0.046, 16.302], [5.981, 7.122, 12.518], [1.197, 0.083, 17.889], [-0.279, 5.321, 17.718]]}, "run_times": ["melt and quench of 2 cells with the learned potential PET-MAD, 64 runs (154 atoms): 1,910 to 7,190 s each on 4 vCPUs (AMD EPYC, Intel Xeon).", "r²SCAN relaxation, 128 runs (154 atoms): 103 to 840 s each on 16 vCPUs (AMD EPYC, Intel Xeon).", "HSE06 single point, 4 runs (154 atoms): 361 to 595 s each on 16 vCPUs (AMD EPYC)."]}